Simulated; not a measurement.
{"formula": "C8H8N2O3", "space_group": "P-1", "property": "relaxed structure and formation energy", "method": {"name": "r²SCAN+rVV10", "program": "dft", "known_error": "On molecular and organic crystals with hydrogen in our tests, none with a Hubbard U, it put 14 formation energies 0.1 eV per atom below their measured enthalpies, and made volumes 5% too small, on average. Its competing phases and elements may have used any of our builds. Put on one zero, their energies agreed within 0.13 meV per atom in nine of ten, but about one magnetic run in fifty ended in another state."}, "notes": ["The hull is built from a list of measured and predicted phases of these elements, in the same method. Most of those were relaxed by a learned potential and then loosely by DFT, which in a few left the potential's cell as it was.", "The formation energy leaves out zero-point energy, which matters with so much hydrogen, and in our tests those of compounds rich in N–H bonds lay 0.06 to 0.19 eV per atom below their measured enthalpies.", "The cohesive energy is relative to free atoms, and not to free molecules.", "An organic compound can lie far above the hull and still keep, since its bonds change only over high barriers.", "The groups are judged by their atoms' distances, and leave out bonds to metals.", "A label such as C1 counts that element's sites, in the structure's order.", "The formation energy is relative to graphite, H₂ molecules, O₂ molecules and N₂ molecules.", "Our list of phases has no other structure of this formula, so none was compared.", "In a crystal of molecules, the gap in r²SCAN+rVV10 was typically 35 to 45% narrower than by G₀W₀ in our tests."], "structure": {"cell": {"a": 4.417, "b": 8.608, "c": 10.603, "alpha": 70.96, "beta": 87.37, "gamma": 89.64}, "sites": [["C", "2i", 0.0113, 0.2345, 0.1542], ["C", "2i", 0.0857, 0.2171, 0.2854], ["C", "2i", 0.135, 0.1331, 0.0867], ["C", "2i", 0.25, 0.5864, 0.7774], ["C", "2i", 0.2899, 0.0996, 0.354], ["C", "2i", 0.3342, 0.0144, 0.1563], ["C", "2i", 0.413, -0.0011, 0.287], ["C", "2i", 0.4766, 0.4578, 0.7729], ["H", "2i", 0.0696, 0.6564, 0.5804], ["H", "2i", 0.0742, 0.1466, -0.0142], ["H", "2i", 0.1723, 0.3672, 0.5921], ["H", "2i", 0.1779, 0.658, 0.3826], ["H", "2i", 0.3023, 0.6032, 0.971], ["H", "2i", 0.3427, 0.0889, 0.4551], ["H", "2i", 0.43, 0.9284, 0.1105], ["H", "2i", 0.4267, 0.0955, 0.6651], ["O", "2i", 0.0006, 0.6893, 0.4282], ["O", "2i", 0.3682, 0.5994, 0.1272], ["O", "2i", 0.4921, 0.4244, 0.6661], ["N", "2i", 0.0807, 0.669, 0.6765], ["N", "2i", 0.1982, 0.6416, 0.8804]], "relaxed_in": "r²SCAN+rVV10", "before_relaxation": {"source": "a measured one from the Crystallography Open Database", "space_group": "P-1", "cell": {"a": 4.408, "b": 8.877, "c": 10.757, "alpha": 72.2, "beta": 87.67, "gamma": 88.53}, "sites": [["C", "2i", 0.015, 0.2335, 0.1546], ["C", "2i", 0.0877, 0.2178, 0.2828], ["C", "2i", 0.1382, 0.1321, 0.0887], ["C", "2i", 0.2471, 0.5857, 0.7801], ["C", "2i", 0.2911, 0.1021, 0.3518], ["C", "2i", 0.3343, 0.0156, 0.1572], ["C", "2i", 0.4118, 0.0024, 0.2873], ["C", "2i", 0.4689, 0.4556, 0.7771], ["H", "2i", 0.066, 0.6582, 0.5994], ["H", "2i", 0.0822, 0.1432, 0.0035], ["H", "2i", 0.1368, 0.3496, 0.5971], ["H", "2i", 0.1701, 0.6724, 0.3903], ["H", "2i", 0.2785, 0.6081, 0.9589], ["H", "2i", 0.3347, 0.0947, 0.4408], ["H", "2i", 0.4289, 0.9275, 0.1146], ["H", "2i", 0.4328, 0.0929, 0.6723], ["O", "2i", 0.0105, 0.6877, 0.4322], ["O", "2i", 0.3753, 0.598, 0.1245], ["O", "2i", 0.4761, 0.4186, 0.6734], ["N", "2i", 0.0782, 0.6673, 0.6801], ["N", "2i", 0.1944, 0.6433, 0.8801]]}}, "values": {"formation_energy_eV_per_atom": -0.381, "energy_above_hull_meV_per_atom": 156, "cohesive_energy_eV_per_atom": 5.07, "band_gap_eV": 3.2, "gap_is_direct": false, "least_direct_gap_eV": 3.39, "density_g_per_cm3": 1.57, "volume_Å3_per_atom": 9.07, "magnetic_order": "none", "covalent_groups_of_non_metals_per_formula_unit": {"C8H6N2O2": 1, "H2O": 1}, "dimensions_of_bonding": 0, "is_polar": false, "nearest_neighbours_Å": {"H–O": 0.98, "H–N": 1.04, "C–H": 1.08, "C–O": 1.25, "C–N": 1.33}, "neighbours": {"C1 and C2": "1 N at 1.37 to 1.38 Å and 2 C at 1.39 to 1.40 Å", "C3, C5, C6 and C7": "1 H at 1.08 Å and 2 C at 1.38 to 1.41 Å (C–C–C 116 to 122°)", "C4": "2 N at 1.33 and 1.34 Å (110° apart) and 1 C at 1.50 Å", "C8": "2 O at 1.25 Å (128° apart) and 1 C at 1.50 Å", "H1 and H5": "1 N at 1.04 to 1.06 Å, facing 1 O at 1.59 to 1.68 Å (N–H···O 156 to 162°)", "H2, H6, H7 and H8": "1 C at 1.08 Å", "H3": "1 O at 0.98 Å, facing 1 O at 1.79 Å (O–H···O 165°)", "H4": "1 O at 0.98 Å, facing 1 O at 1.75 Å (O–H···O 168°)", "O1": "2 H at 0.98 Å (106° apart)", "O2 and O3": "1 C at 1.25 Å", "N1 and N2": "1 H at 1.04 to 1.06 Å and 2 C at 1.33 to 1.38 Å (C–N–C 108 to 109°)"}, "lowest_mixture_of_other_formulas": [{"formula": "(NH4)2CO3·H2O", "space_group": "Pnma", "share_of_atoms": 0.405, "formation_energy_eV_per_atom": -0.855, "structure_is_from": "OQMD"}, {"formula": "C", "share_of_atoms": 0.333}, {"formula": "NH4CH2O2N", "space_group": "Ibam", "share_of_atoms": 0.262, "formation_energy_eV_per_atom": -0.731, "structure_is_from": "the Materials Project"}], "energy_above_that_mixture_meV_per_atom": 156}, "measured": ["Measured at 130 K: a = 4.408 Å, b = 8.877 Å, c = 10.757 Å, α = 72.20°, β = 87.67° and γ = 88.53° (Acta Crystallographica E, 2005; COD 2207419). The relaxed volume is 4.9% smaller. In the measured cell, the relaxed fractional coordinates put every atom but H within 0.11 Å of its measured place, and every H within 0.22 Å. A measured place of H is often rough, above all where it was found with X-rays, which hardly see H and put it too near the atom that it is bonded to.", "Measured: volume 9.53 Å³/atom (130 K, diffraction)."], "notes_on_the_results": {"notes": ["DFT reaches this structure both by itself and after a learned potential has taken the relaxation's first steps. No distortion of lower symmetry was looked for, except any that an order of spins or orbitals brings, so the crystal may be unstable against one.", "The strongest bonds, judged by their lengths, form separate C₈H₆O₂N₂ and H₂O groups, and the shortest contact between those is H–O at 1.59 Å. Between atoms other than H it is O–N at 2.62 Å.", "No moments survive from a start with parallel spins.", "The band gap is indirect, from the zone-boundary point k = (0.5, 0, 0.5) to the zone-boundary point k = (0, 0.5, 0). The least direct gap lies at the zone-boundary point k = (0.5, 0, 0.5). Here k is in the reciprocal axes of the conventional cell."]}, "run_times": {"relaxation_and_ground_state": ["The learned potential PET-MAD, first guess at the structure, which DFT may not use (42 atoms): 38 s on 4 vCPUs (AMD EPYC).", "r²SCAN+rVV10 single point, 2 runs (42 atoms, 30 k-points, spin-polarised): 23 to 33 s each on 16 vCPUs (Intel Xeon).", "r²SCAN+rVV10 relaxation, 5 runs (42 atoms): from 6 s (16 k-points, 6 steps) to 49 s (30 k-points, 12 steps) on 16 vCPUs, summing to 1.8 min.", "r²SCAN+rVV10 single point with band energies, 3 runs (42 atoms, 30 k-points): from 9 s (bands at 60 k-points) to 42 s (bands at 111 k-points) on 16 vCPUs, summing to 61 s.", "Together these used 62 vCPU-minutes."]}}